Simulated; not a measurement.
{"formula": "CeGeOS2", "space_group": "P2_1/m", "property": "electric field gradients and quadrupole couplings", "method": {"name": "r²SCAN", "program": "dft", "known_error": "In our tests on 74 crystals, 83 quadrupole couplings of various elements lay typically 10% from the measured ones, and within 25% four times in five, though small ones can be far off."}, "notes": ["The gradients are for atoms at rest. Vzz is the tensor's principal value of largest size. A coupling is the size of eQVzz/h, for the isotope's tabulated quadrupole moment Q (Stone, IAEA, INDC(NDS)-0833, 2021). A site's number counts its element's sites in the structure's order.", "Spin–orbit coupling is left out, which can move the gradients at and beside Ce. In our tests it moved some heavy elements' by next to nothing, and Bi's in Bi₂Se₃ by over half.", "The remaining notes are on the crystal's structure and ground state.", "r²SCAN leaves the 4f electron of trivalent Ce at the Fermi level, which can make an insulator a metal. A partly filled 4f shell has several states in r²SCAN, and a calculation can end in one that is up to 0.1 eV per atom above the lowest."], "caution": "Some of these results are doubtful; see the notes after them.", "structure": {"cell": {"a": 4.003, "b": 3.809, "c": 12.195, "beta": 99.33}, "sites": [["Ce", "2e", 0.2025, 0.25, 0.3923], ["Ge", "2e", 0.5835, 0.25, 0.8906], ["O", "2e", 0.7521, 0.25, 0.5019], ["S", "2e", 0.0675, 0.25, 0.1435], ["S", "2e", 0.3476, 0.25, 0.6988]], "relaxed_in": "r²SCAN", "starting_structure": "a calculated one, made by putting other elements into a structure from the Materials Project or the Crystallography Open Database and relaxing it with the learned potential PET-OMat"}, "values": {"sites": {"Ce": {"Vzz_1e21_V_per_m2": null}, "Ge": {"Vzz_1e21_V_per_m2": -6.1, "asymmetry": 0.61, "isotope": "73Ge", "quadrupole_coupling_size_MHz": 28.9, "highest_NQR_line_MHz": 4.67}, "O": {"Vzz_1e21_V_per_m2": 0.75, "asymmetry": 0.7, "Vzz_axis": "at 56° to its shortest bond (to Ce)", "isotope": "17O", "quadrupole_coupling_size_MHz": 0.465, "highest_NQR_line_MHz": 0.129}, "S1": {"Vzz_1e21_V_per_m2": -8.02, "asymmetry": 0.77, "isotope": "33S", "quadrupole_coupling_size_MHz": 13.5, "highest_NQR_line_MHz": 7.36}, "S2": {"Vzz_1e21_V_per_m2": 4.82, "asymmetry": 0.28, "isotope": "33S", "quadrupole_coupling_size_MHz": 8.1, "highest_NQR_line_MHz": 4.1}}}, "ground_state": {"method": "r²SCAN", "program": "dft", "energy_above_hull_meV_per_atom": 46, "magnetic_order": "none"}, "notes_on_the_results": {"notes": ["In 10²¹ V/m², Vzz comes out as −3.84 (asymmetry 0.60) at Ce. That isn't given as a value, since the f shell may be partly filled, and this calculation can't be relied on for which of its orbitals are filled.", "By Löwdin's projections, O's p orbital along the axis of Vzz holds 1.60 electrons, and the two across it 1.61 each on average. These counts move charge from anions to cations, so they compare only between sites with like neighbours, and to about 0.03 electron. In our tests an imbalance of under 0.2 electron followed the gradient poorly.", "At Ge, S1 and S2, a coarser mesh of k-points may change the gradient by up to a quarter, or by 0.04 × 10²¹ V/m² where it is small.", "The remaining notes are on the crystal's structure and ground state.", "The crystal's relaxation began in space group P4/nmm with 10 atoms in the primitive cell, and didn't keep that symmetry."]}, "run_times": {"this_property": ["r²SCAN single point with electric field gradients, 2 runs (10 atoms): 2.2 min (1,056 k-points) and 11 min (2,160 k-points) on 4 vCPUs (Intel Xeon).", "r²SCAN single point (10 atoms, 480 k-points): 2.4 min on 4 vCPUs (Intel Xeon).", "Together these used 62 vCPU-minutes."]}}